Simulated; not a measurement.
{"formula": "TiGe2", "space_group": "Fddd", "property": "a calculation that gave no result", "of": {"calculation": "a core-hole calculation", "settings": {"element": "Ti", "functional": "hse06"}}, "method": {"name": "a core-hole calculation in HSE06, for the crystal as relaxed in r²SCAN", "program": "dft"}, "notes": ["The remaining notes are on the crystal's structure and ground state.", "A real form can lie above another if it is made at high pressure or temperature. DFT can also misrank two forms, as r²SCAN puts rutile above anatase, and hcp Co above bcc."], "caution": "The crystal's structure or ground state is in some doubt; see the notes after the results.", "structure": {"origin_choice": 2, "cell": {"a": 5.031, "b": 8.618, "c": 8.755}, "sites": [["Ti", "8a", 0.125, 0.125, 0.125], ["Ge", "16f", 0.125, 0.4572, 0.125]], "relaxed_in": "r²SCAN", "starting_structure": "a calculated one from the Materials Project"}, "ground_state": {"method": "r²SCAN", "program": "dft", "energy_above_hull_meV_per_atom": 48, "magnetic_order": "none"}, "notes_on_the_results": {"notes": ["The DFT code gave no binding energy, since with the hole the supercell's moments or occupations changed by more than it allows for a hole.", "The remaining notes are on the crystal's structure and ground state.", "Another structure of this formula, one built by analogy with a form of HfGe₂, in space group Cmcm, lies 10 meV per atom below the crystal."]}, "run_times": {"this_calculation": ["HSE06 single point (6 atoms, 256 k-points): 33 s on 16 vCPUs (AMD EPYC).", "HSE06 ΔSCF core-level binding energy from a ground state and a spin-polarised core-hole run, with its final state rejected (24 atoms, 4×4×4 k-mesh): 18 min on 16 vCPUs (AMD EPYC).", "Together these used 5.0 vCPU-hours."]}}